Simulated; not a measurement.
{"formula": "Nb2V3Si", "space_group": "R-3m", "property": "orbital make-up of the electronic states", "method": {"name": "r²SCAN, with Löwdin's projections of the states", "program": "our DFT code", "known_error": "In our tests on 61 crystals, our DFT code and VASP agreed within 0.05 eV on a centre and 1 point on a share nine times in ten, but another choice of orbitals often changes a share by 10 to 60% of itself, and typically moves a centre by 0.1 eV, or by 0.3 for an early metal's d and 0.7 for a metal's p."}, "notes": ["Our DFT code projects the states on free atoms' orbitals, made orthogonal by Löwdin's method, and our own script averages over energy, so counts and shares are approximate.", "A shell's centre is the mean energy of the middle 80% of its filled states, over all its element's atoms, and its marks are the means around their 10% and 90% points. Its count includes its share of the bonds, so a formally empty shell has one too.", "Energies are from the Fermi level, and states are counted down to −17 eV. A shell may have gaps between its marks, so its centre is a mean and needn't be a level. Weight in a distant band can pull a mark far out, and the centre too.", "Densities of states are of both spins, and are converged to about 5%, except beside narrow peaks and in dips. Those at the Fermi level are averaged over about 0.1 eV, so beside a steep edge they take in its tail.", "The rest of the states lies in shells that aren't named, such as most elements' outer s, or in no orbital, as between the atoms. Most metals' empty p shells aren't projected on, so their neighbours' counts and shares take in part of that weight."], "values": {"filled_shells": {"Nb 4d": {"electrons_per_atom": 4.3, "centre_eV": -1.79, "lower_mark_eV": -4.1, "upper_mark_eV": -0.5}, "V 3d": {"electrons_per_atom": 4.0, "centre_eV": -1.52, "lower_mark_eV": -3.5, "upper_mark_eV": -0.3}, "Si 3p": {"electrons_per_atom": 3.0, "centre_eV": -3.63, "lower_mark_eV": -5.1, "upper_mark_eV": -1.6}}, "states_at_the_fermi_level_per_eV_per_atom": 0.83, "mean_states_per_eV_per_atom_in_ranges_from_the_fermi_level": {"−1.5 to 0 eV": 1.28, "−0.3 to 0 eV": 0.89, "0 to 0.3 eV": 0.99, "0 to 1.5 eV": 0.64}, "shares_at_the_fermi_level_percent": {"V 3d": 60, "Nb 4d": 24, "Si 3p": 2, "the rest": 14}, "states_at_the_fermi_level_per_eV_per_atom_of_its_element": {"Nb 4d": 0.61, "V 3d": 0.99, "Si 3p": 0.11}}, "structure": {"cell": {"a": 4.897, "c": 12.715}, "sites": [["Nb", "6c", 0, 0, 0.3739], ["V", "9d", 0.5, 0, 0.5], ["Si", "3a", 0, 0, 0]], "relaxed_in": "r²SCAN", "starting_structure": "a calculated one from the Alexandria database"}, "ground_state": {"method": "r²SCAN", "program": "our DFT code", "energy_above_hull_meV_per_atom": 33, "magnetic_order": "none"}, "notes_on_the_results": {"notes": ["Within 1.5 eV of the Fermi level the density of states, per eV and atom and averaged over about 0.1 eV, is highest (1.59) at −1.20 eV. It stays above half of that from −2.18 to +0.38 eV, which reaches beyond those 1.5 eV. Within 1.5 eV of the Fermi level it is lowest (0.22) at +0.65 eV."]}, "run_times": {"this_property": ["Our DFT code, r²SCAN single point with density of states (6 atoms, 9×9×9 k-mesh, 16×16×16 k-mesh for the density of states): 9 s on 16 vCPUs (AMD EPYC)."]}}